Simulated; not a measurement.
{"formula": "Sb(N3)3", "space_group": "P-1", "property": "spin–orbit splittings at the band edges", "method": {"name": "r²SCAN with spin–orbit coupling", "program": "dft", "known_error": "In our tests on 11 semiconductors with no atom heavier than tellurium, r²SCAN's split-off energies were typically 5% under the measured ones (in Carrier and Wei, arXiv:cond-mat/0403409), while its gaps are usually too narrow, and its spin splittings have had only one test against measurement (Sakano et al., arXiv:1205.3005)."}, "notes": ["The bands, and so the gap, were made self-consistent with spin–orbit coupling, with no atom moved.", "The crystal has an inversion, which with time reversal keeps every level twofold, so no band's spins are split.", "Coordinates of k are in the reciprocal axes of the conventional cell.", "The remaining notes are on the crystal's structure and ground state.", "r²SCAN makes azides too stable beside N₂. So an azide can seem stable though the real one would release energy by giving off N₂.", "In a crystal of molecules, the gap in r²SCAN+rVV10 was typically 35 to 45% narrower than by G₀W₀ in our tests."], "structure": {"cell": {"a": 6.537, "b": 6.851, "c": 6.912, "alpha": 83.31, "beta": 66.86, "gamma": 83.92}, "sites": [["Sb", "2i", 0.1714, 0.4487, 0.187], ["N", "2i", 0.1195, 0.3912, 0.845], ["N", "2i", 0.1309, 0.6526, 0.4235], ["N", "2i", 0.1947, 0.8176, 0.3612], ["N", "2i", 0.2, 0.9128, 0.8061], ["N", "2i", 0.2558, 0.9715, 0.3065], ["N", "2i", 0.269, 0.3383, 0.6846], ["N", "2i", 0.2837, 0.7919, 0.8822], ["N", "2i", 0.3774, 0.6615, 0.959], ["N", "2i", 0.4094, 0.288, 0.5366]], "relaxed_in": "r²SCAN+rVV10", "starting_structure": "a measured one from the Crystallography Open Database"}, "values": {"r²SCAN_gap_without_the_coupling_eV": 2.64, "r²SCAN_gap_with_the_coupling_eV": 2.6, "valence_top_at": "Γ", "conduction_bottom_at": "zone-boundary point k = (0, 0.5, 0)", "valence_spin_splitting_meV": 0, "valence_spin_splitting_coefficient_α_eV_Å": 0, "conduction_spin_splitting_meV": 0, "conduction_spin_splitting_coefficient_α_eV_Å": 0}, "ground_state": {"method": "r²SCAN+rVV10", "program": "dft", "energy_above_hull_meV_per_atom": 613, "magnetic_order": "none"}, "notes_on_the_results": {"notes": ["Without the coupling, neither edge is a threefold level that lies clear of the other bands, so no split-off energy is given."]}, "run_times": {"this_property": ["r²SCAN single point (20 atoms, 36 k-points): 9 s on 4 vCPUs (AMD EPYC).", "r²SCAN single point (20 atoms, 150 k-points): 11 s on 16 vCPUs (AMD EPYC).", "r²SCAN single point with band energies (20 atoms, 36 k-points, bands at 101 k-points): 10 s on 16 vCPUs (AMD EPYC).", "r²SCAN single point with band energies (20 atoms, 36 k-points, bands at 14 k-points): 13 s on 4 vCPUs (AMD EPYC).", "r²SCAN+SOC single point with band energies (20 atoms, 36 k-points, with a search for the band edges over many further k-points): 15 s on 16 vCPUs (AMD EPYC).", "Together these used 11 vCPU-minutes."]}}